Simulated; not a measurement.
{"formula": "Fe5Ni4", "space_group": "I4/mmm", "property": "optical response and colour of a metal", "method": {"name": "r²SCAN", "program": "dft", "known_error": "In our tests on 21 metals, its reflectance near 633 nm missed the measured one by 4 percentage points in the median, but by 19 to 28 in copper, TiN and AuAl₂, and in an earlier test by 38 in VN."}, "notes": ["The spectrum is that of independent particles, without local fields or spin–orbit coupling. The free electrons' damping isn't calculated, but taken as 0.1 eV. The transitions between bands are smeared by 0.1 eV, and their lifetimes, which would smooth peaks and dips, are left out.", "A reflectance is a flat surface's at normal incidence, and the colour is that of its mirror reflection in daylight. They and ε are means over polarisations. The film is free-standing and has that mean ε, and the sunlight is AM1.5G. The sphere is far smaller than the wavelength, and a value for a range is a mean over photon energy.", "These are the figures of the magnetic order that is given, and can change much with that order. The plasma energy and colour can be far off if the moments are false.", "The lowest plasmon is taken as the first energy at which ε₁ rises through zero with an ε₂ under 2, or under 5 if that zero is sharp. The strongest peak of energy loss can lie far higher. Over 8 eV ε₁ often grazes zero, so the plasmon can be many eV wide, and another zero could have counted. Its energy hasn't been tested against measurement.", "The remaining notes are on the crystal's structure and ground state.", "r²SCAN puts the magnetic metals Cr, Fe and Co too low in energy beside many of their compounds, so one that has been made can seem unstable, most of all where that element is among its competing phases.", "r²SCAN can give a metal moments that are too large, or that the real one lacks, and can choose the wrong order."], "values": {"unscreened_plasma_energy_of_free_electrons_eV": 6.19, "polarisation_of_plasmon_and_onset": "none, as they are those of the mean ε", "lowest_plasmon_eV": 12.01, "interband_onset_eV": null, "reflectance_percent": {"450 nm": 60, "550 nm": 65, "633 nm": 64, "650 nm": 64}, "permittivity_at_633_nm": {"ε1": -7.5, "ε2": 27}, "interband_ε2": {"0.5 eV": 33, "0.75 eV": 30, "1 eV": 27, "1.25 eV": 26, "1.5 eV": 29, "2 eV": 26, "3 eV": 15, "5 eV": 5.7}, "plasmonic_quality_−ε1/ε2_at_633_nm": 0.28, "colour_CIELAB": {"L*": 84, "a*": 0, "b*": 3, "C*": 3}, "sunlight_absorbed_by_an_opaque_piece_percent": 34, "daylight_through_a_10_nm_film_percent": 18, "width_of_hyperbolic_range_eV": 0.0, "absorption_of_a_small_sphere_in_water_um2_per_um3": {"400 to 700 nm": 13, "700 to 1350 nm": 4.5}, "mean_interband_ε2_from_800_to_2500_nm": 29}, "structure": {"cell": {"a": 7.484, "c": 3.64}, "sites": [["Fe", "2a", 0, 0, 0], ["Fe", "8i", 0.3261, 0, 0], ["Ni", "8h", 0.3322, 0.3322, 0]], "relaxed_in": "r²SCAN", "starting_structure": "a calculated one from the Alexandria database"}, "ground_state": {"method": "r²SCAN", "program": "dft", "energy_above_hull_meV_per_atom": 43, "magnetic_order": "ferromagnetic"}, "notes_on_the_results": {"notes": ["The mean ε₁ first rises through zero at 1.55 eV, but with an ε₂ of 32 that is too damped to count as a plasmon. The lowest zero that is sharp, or has little loss, is the plasmon at 12.01 eV.", "Up to 8 eV, the mean ε₂ of the transitions between bands has a local peak of 4.7 at 7.5 eV. It is already over 1 at 0.3 eV, the lowest energy that is looked at, so no onset is given. A clear window, in which it stays under 1 just above the plasmon, is looked for only where the plasmon lies under 5 eV.", "At 633 nm, depending on the polarisation, it reflects 66% across c and 61% along c, a contrast of 5 points.", "The absorption of a small sphere of it in water has no strong, clear peak between 0.5 and 5 eV, but rises to 94 μm² per μm³ by 5 eV. The sphere's plasmon needs ε₁ near −3.5 and a small ε₂.", "From 6.97 eV to 7.40 eV, ε₁ is negative for one polarisation and positive for another, and that is the widest of several such stretches. But to count as hyperbolic it has to be larger in size than ε₂ in both, and no such range is 0.05 eV wide. Within that stretch it comes nearest at 7.24 eV, where ε is −0.50 + 3.6i across c and 0.24 + 4.1i along c."]}, "run_times": {"this_property": ["r²SCAN single point with independent-particle optics (9 atoms, 1,029 k-points, 79 empty bands, spin-polarised): 58 min on 4 vCPUs (AMD EPYC)."]}}